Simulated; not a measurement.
{"subject": "Segregation of S in place of Sc to the coincidence interface of Al3Sc(111) with N-terminated wurtzite AlN(000-1)", "series": ["Guests in place of Sc at the coincidence interface of Al3Sc(111) with N-terminated wurtzite AlN(000-1), in which the guest changes", "S in place of Sc at the interfaces of Al3Sc (L12), in which the other material or the faces that meet changes"], "method": "Plane-wave PAW r²SCAN, at a cutoff of 510 eV, with no spin–orbit coupling, zero-point energy or entropy. The periodic cell has 212 sites and one guest for every 1.16 nm² of the interface, 11.6 Å from its images. Its size is fixed, and its second interface, whose atoms are held, is 16.5 Å away across the Al3Sc. The learned potential PET-MAD proposed forms at the interface from 38 starts. r²SCAN relaxed 7 of those forms, mostly the likeliest to be lowest. The perfect crystal, in a cell of 108 sites, was searched likewise. Throughout, the perfect crystal included, the guest replaces one Sc atom. It may prefer another sort of site, which isn't compared here. A guest beside a vacancy wasn't tried, and a large one may lie lower there. Nor was it tried on the sites of the AlN or inside that, where it may lie lower. Relaxations ran to 0.015 eV/Å, looser than the program's default, on 4 k-points with a Gaussian smearing of 0.25 eV. Each energy is a single point on 20 k-points, at a smearing of 0.15 eV, with a search for lower electronic states, extrapolated to no smearing. In those the program solves a few k-points and interpolates to the rest, which isn't its default, and the search's trials take a coarser mesh. The other cells' meshes are about as dense. The other methods are such single points on r²SCAN's lowest structures, scaled to their own volume of Al3Sc: PBEsol (480 eV, lengths × 0.9961) and RPBE (480 eV, lengths × 1.0128). Neighbours are an element's atoms up to 1.25 times as far as its nearest. A Bader charge is left out where the program warned that the basins are ill-defined. A segregation energy is a form's energy less that of the guest's lowest form in the perfect crystal, so a negative one means that the interface binds it. Whether the guest would dissolve or precipitate isn't tested.", "known_errors": "In our tests on 6 cases at interfaces, twice the area moved the lowest segregation energy by 0.04 eV on average (8% of the mean size, and at most 0.11 eV), and the change in the work of separation by 0.07 eV on average (8% of the mean size, and at most 0.18 eV). Harder searches on other potentials found a form over 0.05 eV lower, in the bulk or at the interface, in none of 20 random cases, and on the faces in 4 of 20. None of those tests had a compound wire or SiO2. ", "lab_check": "Too few measurements could be compared to pass or fail our segregation energies at interfaces. Against the only one, a loosely measured enthalpy at Al's interface with Al₂O₃, r²SCAN bound the guest too weakly, by 57% of the measured size.", "clean_interface": {"method": "r²SCAN", "surface_cells_of_wire_and_partner": [4, 13], "angle_between_their_shortest_lattice_vectors_deg": 13.9, "wire_strain_percent": 0, "partner_principal_strains_percent": [3.2, 3.2], "wire_thickness_A": 16.5, "partner_thickness_A": 10.2, "wire_atoms_in_a_full_layer": 16, "wire_atoms_added_at_the_interface": 12, "wires_outer_layers": [{"atoms": 13, "spacing_from_the_partners_first_layer_A": 1.99}], "pairs_across_the_interface": {"Al-Al": {"shortest_A": 2.93}, "Al-N": {"shortest_A": 1.93, "within_2.3_A": {"pairs_per_nm2": 7.8, "mean_A": 1.95}}, "Sc-Al": {"shortest_A": 3.04, "within_3.49_A": {"pairs_per_nm2": 10.4, "mean_A": 3.22}}, "Sc-N": {"shortest_A": 2.09, "within_2.89_A": {"pairs_per_nm2": 3.5, "mean_A": 2.11}}}, "work_of_separation_J_m2": 3.52, "parted_face": "The faces keep the interface's own arrangement or number of atoms, so they aren't both perfect.", "work_of_adhesion_against_a_perfect_face_J_m2": 3.15, "work_of_parting_one_layer_within_the_wire_J_m2": 1.97, "found_by": "learned potentials' searches over translations and the number of the wire's formula units, with the lowest forms relaxed in r²SCAN. The orientation and termination were chosen, and the interface was kept sharp.", "antisites": "Unlike atoms of the wire have changed places beside the clean interface, so some may lie on the other element's sites. Sites here are named by their atoms in the clean cell. So a guest or vacancy in such an atom's place is really on the other sublattice, and its binding includes that antisite's removal, while the other element in its place restores the crystal's order."}, "in_the_perfect_crystal": [{"form": "in place of Sc", "r²SCAN": {"site_without_the_guest": {"neighbours": "12 Al at a mean 2.89 Å", "Voronoi_volume_A3": 17.1}, "guest_off_that_site_A": 1.25, "guest_to_neighbours_A": {"Al": [2.34, 2.35, 2.35, 2.35], "Sc": [2.81]}, "guest_Voronoi_volume_A3": 16.5, "largest_move_of_the_host_A": 0.17, "guest_Bader_charge_e": -2.08}}], "at_the_interface": [{"form": "in place of Sc, 1.2 Å from the plane", "such_places_per_nm2": 0.86, "r²SCAN": {"site_without_the_guest": {"neighbours": "1 N at a mean 2.10 Å and 10 Al at a mean 3.07 Å", "Voronoi_volume_A3": 19.0}, "guest_off_that_site_A": 1.37, "guest_to_neighbours_A": {"Al": [2.25, 2.34], "Sc": [2.49], "N": [2.96, 3.21, 3.23]}, "guest_Voronoi_volume_A3": 20.2, "largest_move_of_the_host_A": 0.49, "guest_Bader_charge_e": -1.58, "segregation_energy_eV": -2.57}}, {"form": "in place of Sc, 1.2 Å from the plane", "such_places_per_nm2": 0.86, "r²SCAN": {"site_without_the_guest": {"neighbours": "1 N at a mean 2.09 Å and 10 Al at a mean 3.07 Å", "Voronoi_volume_A3": 19.0}, "guest_off_that_site_A": 1.41, "guest_to_neighbours_A": {"Al": [2.25, 2.34], "Sc": [2.49], "N": [2.94, 3.2, 3.23]}, "guest_Voronoi_volume_A3": 20.1, "largest_move_of_the_host_A": 0.47, "guest_Bader_charge_e": -1.57, "segregation_energy_eV": -2.47}}, {"form": "in place of Sc, 1.3 Å from the plane", "such_places_per_nm2": 0.86, "r²SCAN": {"site_without_the_guest": {"neighbours": "1 N at a mean 2.09 Å and 10 Al at a mean 3.07 Å", "Voronoi_volume_A3": 19.0}, "guest_off_that_site_A": 1.41, "guest_to_neighbours_A": {"Al": [2.24, 2.34], "Sc": [2.48], "N": [2.94, 3.2, 3.23]}, "guest_Voronoi_volume_A3": 20.1, "largest_move_of_the_host_A": 0.47, "guest_Bader_charge_e": -1.57, "segregation_energy_eV": -2.43}}, {"form": "in place of Sc, 1.6 Å from the plane (the roomiest site)", "such_places_per_nm2": 0.86, "r²SCAN": {"site_without_the_guest": {"neighbours": "1 N at a mean 2.19 Å", "Voronoi_volume_A3": 22.9}, "guest_off_that_site_A": 1.49, "guest_to_neighbours_A": {"Al": [2.34, 2.38, 2.85], "Sc": [2.63, 2.72], "N": [3.2, 3.24, 3.66, 3.96]}, "guest_Voronoi_volume_A3": 22.1, "largest_move_of_the_host_A": 0.45, "guest_Bader_charge_e": -1.66, "segregation_energy_eV": -2.33}}, {"form": "in place of Sc, 2.0 Å from the plane", "such_places_per_nm2": 0.86, "r²SCAN": {"site_without_the_guest": {"neighbours": "12 Al at a mean 2.99 Å and 5 Sc at a mean 4.09 Å", "Voronoi_volume_A3": 18.6}, "guest_off_that_site_A": 1.42, "guest_to_neighbours_A": {"Al": [2.28, 2.41, 2.77], "Sc": [2.52]}, "guest_Voronoi_volume_A3": 19.4, "largest_move_of_the_host_A": 0.25, "guest_Bader_charge_e": -1.67, "segregation_energy_eV": -1.62}}, {"form": "in place of Sc, 2.0 Å from the plane", "such_places_per_nm2": 0.86, "r²SCAN": {"site_without_the_guest": {"neighbours": "11 Al at a mean 2.93 Å and 5 Sc at a mean 4.09 Å", "Voronoi_volume_A3": 18.6}, "guest_off_that_site_A": 1.4, "guest_to_neighbours_A": {"Al": [2.28, 2.41, 2.75], "Sc": [2.52]}, "guest_Voronoi_volume_A3": 19.4, "largest_move_of_the_host_A": 0.24, "guest_Bader_charge_e": -1.68, "segregation_energy_eV": -1.62}}, {"form": "in place of Sc, 2.0 Å from the plane (the tightest site)", "such_places_per_nm2": 0.86, "r²SCAN": {"site_without_the_guest": {"neighbours": "12 Al at a mean 2.98 Å and 5 Sc at a mean 4.08 Å", "Voronoi_volume_A3": 18.6}, "guest_off_that_site_A": 1.41, "guest_to_neighbours_A": {"Al": [2.28, 2.4, 2.75], "Sc": [2.52]}, "guest_Voronoi_volume_A3": 19.4, "largest_move_of_the_host_A": 0.25, "guest_Bader_charge_e": -1.68, "segregation_energy_eV": -1.58}}], "lowest_form": {"segregation_energy_eV": {"r²SCAN": -2.57, "PBEsol": -2.15, "RPBE": -2.19}, "agreement": "The methods agree on the sign. In r²SCAN, PBEsol and RPBE the interface binds the guest. They span 0.42 eV, or 16% of the largest."}, "cohesion": {"method": "The cell is parted between its two materials by 13 Å of vacuum, with a dipole correction, and relaxed. The change in the work of separation is the guest's energy on the faces less that in its lowest form at the interface (Rice and Wang's measure), so a positive one strengthens it and a negative one embrittles it. This is ideal brittle parting, with no plasticity, and it matters only as far as the guest gathers there. r²SCAN relaxed 10 forms on the faces, all but one from the potential. The two materials stay joined at the cell's second interface.", "lab_check": "This sort missed its lab check, of the sign of a guest's effect on adhesion. With the guest in the lowest form that counted on either face, r²SCAN (in some cases r²SCAN+rVV10) had the right sign in 12 of 13 cases where it lowers a measured adhesion, and in 6 of 11 where it raises one (3 of 11 before we found values on oxides' faces unsound, and stopped counting them). With the guest kept on the wire's face those were 9 of 13 and 9 of 11. Most of the measurements are loose, and a bare face can be far more reactive than a real one.", "doubts": ["Some of these results are doubtful; see the notes after them."], "with_the_guest_on_the_face_of_the_wire": {"form": "0.5 Å beyond the outermost plane of the face of Al3Sc, with one Sc site left empty 3.4 Å away", "r²SCAN": {"site_without_the_guest": {"neighbours": "8 Al at a mean 2.88 Å"}, "guest_off_that_site_A": 3.41, "guest_to_neighbours_A": {"Al": [2.32, 2.32], "Sc": [2.84, 2.93]}, "largest_move_of_the_host_A": 0.53, "change_in_work_function_eV": 0.09, "segregation_energy_eV": -3.73}, "change_in_work_of_separation_eV_per_guest": {"r²SCAN": -1.16, "PBEsol": -1.13, "RPBE": -1.11}}, "with_the_guest_on_the_face_of_the_other_material": {"form": "1.1 Å beyond the outermost plane of the face of AlN, with one Sc site left empty on the other face", "r²SCAN": {"site_without_the_guest": {"neighbours": "8 Al at a mean 2.88 Å"}, "guest_to_neighbours_A": {"N": [1.64, 1.75, 1.77]}, "largest_move_of_the_host_A": 0.63, "guest_Bader_charge_e": 1.47, "change_in_work_function_eV": 0.16}}, "notes_on_the_results": {"doubts": ["In r²SCAN, PBEsol and RPBE, on the faces, the cell without the guest is magnetic, and the guest can change its moments.", "The clean Al3Sc parts more easily within itself, so this isn't where the joint would break, and its own atoms may also gain by staying on the other face.", "So its faces are metastable, and the value of a guest that disturbs them is unsure by up to about 0.4 eV."]}}, "structure": {"about": "The lowest form at the interface, relaxed in r²SCAN, in Å, from the guest outwards. The interface is normal to z.", "cell": [[11.558, 0.0, 0.0], [-5.779, 10.01, 0.0], [0.436, -1.821, 26.687]], "atoms": "S 0.00 0.00 0.00; Al -0.58 -0.11 -2.17; Al 0.06 2.32 0.29; Sc 2.49 0.00 -0.07; N -0.68 -0.79 2.77; Al -1.14 1.00 2.81; N 0.17 2.32 2.21; Al 1.11 -1.29 2.73; N 2.46 -0.01 2.09; Al 0.86 -2.47 -2.15; Al 1.20 2.38 -2.11; Al -3.17 1.66 0.32; Al -1.97 -2.46 -1.88; Al -1.98 2.40 -1.94; Al 1.75 -3.32 0.19; Al 1.97 1.76 2.72; N -2.91 1.52 2.22; Al -2.00 -2.07 2.83; Al -3.67 -1.69 0.30; N 1.54 -3.10 2.10; Sc -3.60 -0.05 -2.03; Al -1.79 -4.02 0.30; Sc 3.04 3.24 0.19; Al 0.99 -0.86 -4.34; N -3.76 -1.55 2.24; N -1.58 -3.85 2.21; Sc -0.51 1.63 -4.41; Al -2.12 4.39 0.34; Al -2.00 -0.88 -4.43; Al 3.64 -2.54 -2.20; Al -0.24 4.10 2.77; N 1.21 -1.34 4.66; Al 3.87 2.26 -2.20; N -1.16 1.10 4.75; Al 4.21 -0.51 2.72; N 3.30 3.07 2.25; Al -4.21 0.23 2.77; Al -0.66 -0.81 4.95; Al 0.20 -4.35 2.73; Sc -0.45 4.83 -1.98; Al 2.41 1.55 -4.45; N 1.97 1.75 4.63; Sc 4.93 -2.25 0.19; Al 5.04 -0.25 -2.08; Al -3.36 3.31 2.77; N -2.02 4.59 2.25; N -2.08 -2.14 4.73; Al -0.51 -3.40 -4.42; Al 3.32 -3.60 2.73; N 4.67 -2.31 2.25; Al 0.22 2.31 5.21; Al 2.45 -0.03 5.20; Al -3.40 1.60 -4.39; Al -4.88 2.47 -1.99; Al 2.46 4.90 -2.06; Al 3.78 -0.92 -4.46; Al -5.94 0.92 0.24; Al 0.97 4.08 -4.41; Sc 2.35 -3.46 -4.48; Al -2.91 1.54 5.26; N -0.23 4.10 4.67; Al 1.56 -3.10 5.21; N 4.22 -0.51 4.63; Al -3.40 4.89 -2.02; Al -1.93 4.09 -4.39; Al -4.98 3.87 0.32; N -4.23 0.24 4.70; N 0.20 -4.36 4.64; N -5.98 0.77 2.19; Sc -3.39 -3.41 -4.38; Al -3.81 -1.59 5.22; Al -4.89 -0.93 -4.43; N -3.36 3.32 4.70; Al -1.58 -3.88 5.23; N 3.32 -3.62 4.64; N -5.14 3.85 2.25; Al 3.31 3.04 5.17; Al 0.94 0.78 -6.80; Sc -0.50 -1.72 -6.77; N -0.67 -0.83 7.01; Al -1.95 0.77 -6.79; Al -2.00 4.61 5.18; Al 4.64 -2.32 5.17; Al 6.62 -2.63 -2.07; Al 2.39 -1.73 -6.81; N 0.26 2.29 7.10; Al -6.48 2.57 2.74; N 2.43 -0.02 7.11; Al -0.49 3.28 -6.79; Al 6.45 -2.83 2.78; Al -1.02 0.95 7.54; Al 5.26 -3.42 -4.44; Al -4.86 4.09 -4.42; Al -3.39 -1.73 -6.80; Al 1.08 -1.31 7.61; Sc -6.24 1.57 -4.46; Al 3.84 0.78 -6.82; N 1.54 -3.12 7.11; Sc 2.39 3.28 -6.82; N -2.92 1.52 7.25; Al -6.03 0.76 5.18; Al 0.93 -4.24 -6.80; Al 2.02 1.77 7.67; Al -2.02 -2.07 7.60; Al 6.93 -4.39 0.33; N -3.83 -1.59 7.11; Al -1.95 -4.23 -6.80; Sc -3.39 3.28 -6.77; Sc -6.26 4.99 -2.03; Al -5.15 3.86 5.18; N -1.58 -3.89 7.12; N -6.46 2.55 4.65; Al -4.82 0.76 -6.81; N 3.32 3.05 7.09; N 6.42 -2.84 4.67; N 6.87 -4.63 2.27; Al -0.23 4.06 7.64; Al 4.19 -0.54 7.64; Al -4.33 0.16 7.58; N 4.64 -2.33 7.09; Sc 5.28 -1.73 -6.83; Al 0.18 -4.36 7.67; Al 3.85 -4.24 -6.80; Al -3.38 3.42 7.58; Al 3.32 -3.61 7.64; Al -0.49 -0.05 -9.16; N -6.05 0.76 7.08; Sc 2.40 -0.05 -9.18; Al 0.95 2.46 -9.17; Al 0.94 -2.55 -9.17; N -5.15 3.86 7.08; N -1.10 0.97 9.48; Al -2.91 -5.17 7.63; Al -1.93 2.45 -9.15; N 3.78 -5.40 7.08; N 1.08 -1.32 9.54; Al -1.93 -2.56 -9.17; Sc -3.37 -0.06 -9.19; Al 6.87 -4.63 5.20; Al -7.71 4.09 -4.44; Al -6.28 3.28 -6.81; N 2.02 1.76 9.60; N -2.07 -2.08 9.53; Al -2.91 1.51 9.42; Al -0.72 -0.83 10.14; Al 3.84 2.44 -9.18; Al 3.83 -2.55 -9.18; Al -6.47 2.56 7.63; N -0.23 4.02 9.54; Al 6.40 -2.88 7.66; N -4.28 0.22 9.48; Al 0.22 2.25 10.16; Al 2.43 -0.06 10.14; Al 8.65 -5.13 2.78; N 4.21 -0.54 9.54; Sc -0.49 4.97 -9.18; Al 6.73 -4.23 -6.79; N 0.17 -4.35 9.60; Al 5.29 -0.06 -9.18; N -3.35 3.34 9.49; Al -4.82 2.45 -9.16; Al 2.40 4.96 -9.17; Al 1.55 -3.10 10.14; N 3.31 -3.63 9.54; N 6.87 -4.65 7.11; Al -3.39 4.96 -9.16; Al -3.83 -1.57 10.15; Al -1.65 -3.86 10.14; N 8.65 -5.16 4.68; Al 3.36 3.09 10.14; N -2.92 -5.17 9.52; Al 4.63 -2.33 10.13; Al 0.97 -0.86 -11.56; Sc -0.46 1.65 -11.52; Al 6.74 -2.55 -9.18; Al -1.91 -0.87 -11.58; N -6.44 2.58 9.53; Al -6.03 0.78 10.13; N 6.40 -2.90 9.60; Al 2.41 1.62 -11.56; Al -5.12 3.84 10.15; Al -0.50 -3.40 -11.56; Al 3.79 -5.44 10.14; Al -3.35 1.62 -11.53; Sc -6.28 4.95 -9.18; Al 3.84 -0.87 -11.56; Sc 2.37 -3.37 -11.52; Al 0.95 4.15 -11.56; Al -1.93 4.15 -11.52; Sc -3.37 -3.37 -11.52; Al -4.79 -0.87 -11.56; Al 1.40 -1.00 12.68; Al -1.43 -0.99 12.75; Al -0.07 1.52 12.78; Al 6.88 -4.72 10.14; Al -4.84 4.12 -11.53; Sc 2.80 1.49 12.78; Al 5.28 -3.37 -11.58; Sc -6.25 1.60 -11.52; Sc -0.01 -3.56 12.77; Sc -2.93 1.49 12.87; Al 1.39 4.05 12.72; Al 4.31 -1.01 12.68; Al -1.53 4.02 12.75; Al 2.85 -3.53 12.68; Al -2.87 -3.53 12.71; Al -4.32 -1.00 12.78; Al -4.38 3.94 12.78; Al -5.82 1.44 12.75; Sc 5.77 -3.47 12.78; Al -7.71 4.12 -11.58; Al -7.30 3.96 12.72"}, "run_times": ["relaxations with the learned potential PET-MAD, which propose the guest's sites, 3 runs (108 to 212 atoms): 122 to 764 s each on 16 vCPUs (AMD EPYC, Intel Xeon).", "r²SCAN relaxation, 13 runs (108 to 212 atoms): 79 to 935 s each on 8 vCPUs (AMD EPYC, Intel Xeon).", "r²SCAN single point, with a search for lower electronic states, in the DFT code, 2 runs (108 atoms): 355 to 375 s each on 8 vCPUs (AMD EPYC).", "PBEsol stresses of the perfect crystal, for its lattice, in the DFT code (4 atoms): 5 s on 16 vCPUs (AMD EPYC).", "PBEsol single point, with a search for lower electronic states, in the DFT code, 2 runs (108 atoms): 85 to 137 s each on 8 vCPUs (AMD EPYC).", "RPBE stresses of the perfect crystal, for its lattice, in the DFT code (4 atoms): 5 s on 16 vCPUs (AMD EPYC).", "RPBE single point, with a search for lower electronic states, in the DFT code, 2 runs (108 atoms): 108 to 166 s each on 8 vCPUs (AMD EPYC).", "r²SCAN single point, with a search for lower electronic states, in the DFT code, 5 runs (212 atoms): 36 to 135 s each on one H100.", "r²SCAN single point, with a search for lower electronic states, in the DFT code, 7 runs (212 atoms): 532 to 1,902 s each on 16 vCPUs (AMD EPYC, Intel Xeon).", "PBEsol single point, with a search for lower electronic states, in the DFT code (212 atoms): 314 s on 16 vCPUs (AMD EPYC).", "PBEsol single point, with a search for lower electronic states, in the DFT code, 4 runs (212 atoms): 25 to 97 s each on one H100.", "RPBE single point, with a search for lower electronic states, in the DFT code (212 atoms): 385 s on 16 vCPUs (Intel Xeon).", "RPBE single point, with a search for lower electronic states, in the DFT code, 4 runs (212 atoms): 24 to 112 s each on one H100.", "r²SCAN relaxation, 9 runs (212 atoms): 25 to 89 s each on one H100.", "r²SCAN relaxation, 10 runs (212 atoms): 852 to 3,394 s each on 16 vCPUs (AMD EPYC, Intel Xeon, Intel Xeon Platinum 8488C).", "r²SCAN single point, with a search for lower electronic states, in the DFT code (212 atoms): 1,957 s on 32 vCPUs (Intel Xeon 6975P-C)."]}